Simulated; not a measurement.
{"formula": "Sc3MgRu2", "space_group": "P4/mmm", "property": "Bader charges", "method": {"name": "r²SCAN, with Bader's analysis of the density", "program": "our DFT code", "known_error": "In our tests on over 100 crystals, our DFT code's and VASP's mean charges of an element differed by 0.01 e in the median, and by about 0.3 e at most, in perchlorates, where our DFT code's match a calculation with all the electrons."}, "notes": ["Sites are numbered by element in the order of the structure's list, and are given only where an element's atoms differ by 0.05 e or more.", "A Bader charge is not an oxidation state: in a salt it's usually smaller, and in an alloy it also counts how the atoms share the space.", "Our own script averages the atoms' charges, and gives any maximum of the density on a bond between two like atoms of a non-metal or metalloid to those atoms.", "Electrons between the atoms, as in an electride, count as an atom's unless the density has a maximum there."], "values": {"mean_charges_e": {"Sc": 1.4, "Mg": -0.02, "Ru": -2.09}, "charges_of_unlike_sites_e": {"Sc1": 1.52, "Sc2": 1.34}, "mean_basin_volumes_Å3": {"Sc": 11.8, "Mg": 22.6, "Ru": 27.6}}, "structure": {"cell": {"a": 3.243, "c": 10.777}, "sites": [["Sc", "1a", 0, 0, 0], ["Sc", "2g", 0, 0, 0.2852], ["Mg", "1d", 0.5, 0.5, 0.5], ["Ru", "2h", 0.5, 0.5, 0.1528]], "relaxed_in": "r²SCAN", "starting_structure": "a calculated one from the Materials Project"}, "ground_state": {"method": "r²SCAN", "program": "our DFT code", "energy_above_hull_meV_per_atom": 0, "magnetic_order": "none"}, "run_times": {"this_property": ["Our DFT code, r²SCAN single point with Bader charges (6 atoms, 726 k-points): 10 s on 4 vCPUs (AMD EPYC)."]}}